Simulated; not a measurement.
{"formula": "Rb2BaPa2O7", "space_group": "I4/mmm", "property": "Bader charges", "method": {"name": "r²SCAN, with Bader's analysis of the density", "program": "our DFT code", "known_error": "In our tests on over 100 crystals, our DFT code's and VASP's mean charges of an element differed by 0.01 e in the median, and by about 0.3 e at most, in perchlorates, where our DFT code's match a calculation with all the electrons."}, "notes": ["A Bader charge is not an oxidation state: in a salt it's usually smaller, and in an alloy it also counts how the atoms share the space.", "Our own script averages the atoms' charges, and gives any maximum of the density on a bond between two like atoms of a non-metal or metalloid to those atoms.", "The values leave out spin–orbit coupling.", "The remaining notes are on the crystal's structure and ground state.", "Few compounds of Pa have been made, so a missing competing phase is likelier than usual.", "Where empty 5f levels set the gap, that in r²SCAN can be far narrower than a hybrid functional's, and we haven't tested it against measurement.", "With spin–orbit coupling a gap in r²SCAN is usually too narrow, so it needn't be nearer the real one than the gap without."], "values": {"mean_charges_e": {"Rb": 0.85, "Ba": 1.6, "Pa": 2.91, "O": -1.3}, "mean_basin_volumes_Å3": {"Rb": 27.1, "Ba": 23.6, "Pa": 15.7, "O": 16.4}}, "structure": {"cell": {"a": 4.419, "c": 23.03}, "sites": [["Rb", "4e", 0, 0, 0.1938], ["Ba", "2a", 0, 0, 0], ["Pa", "4e", 0, 0, 0.4035], ["O", "2b", 0, 0, 0.5], ["O", "4e", 0, 0, 0.3162], ["O", "8g", 0, 0.5, 0.0858]], "relaxed_in": "r²SCAN", "starting_structure": "a calculated one from the Alexandria database"}, "ground_state": {"method": "r²SCAN", "program": "our DFT code", "energy_above_hull_meV_per_atom": 0, "magnetic_order": "none"}, "run_times": {"this_property": ["Our DFT code, r²SCAN single point with Bader charges (12 atoms, 243 k-points): 18 s on 4 vCPUs (AMD EPYC)."]}}